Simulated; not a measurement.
{"formula": "Tl4PbCdO8", "space_group": "R3m", "property": "Bader charges", "method": {"name": "r²SCAN, with Bader's analysis of the density", "program": "our DFT code", "known_error": "In our tests on over 100 crystals, our DFT code's and VASP's mean charges of an element differed by 0.01 e in the median, and by about 0.3 e at most, in perchlorates, where our DFT code's match a calculation with all the electrons."}, "notes": ["Sites are numbered by element in the order of the structure's list, and are given only where an element's atoms differ by 0.05 e or more.", "A Bader charge is not an oxidation state: in a salt it's usually smaller, and in an alloy it also counts how the atoms share the space.", "Our own script averages the atoms' charges, and gives any maximum of the density on a bond between two like atoms of a non-metal or metalloid to those atoms.", "Electrons between the atoms, as in an electride, count as an atom's unless the density has a maximum there.", "The values leave out spin–orbit coupling."], "caution": "The crystal's structure or ground state is in some doubt; see the notes after the results.", "structure": {"cell": {"a": 6.826, "c": 16.681}, "sites": [["Tl", "3a", 0, 0, 0], ["Tl", "9b", 0.1666, 0.8334, 0.4595], ["Pb", "3a", 0, 0, 0.626], ["Cd", "3a", 0, 0, 0.254], ["O", "3a", 0, 0, 0.389], ["O", "3a", 0, 0, 0.8601], ["O", "9b", 0.1444, 0.8556, 0.7106], ["O", "9b", 0.1829, 0.8171, 0.2096]], "relaxed_in": "r²SCAN", "starting_structure": "a calculated one from the Alexandria database"}, "values": {"mean_charges_e": {"Tl": 1.4, "Pb": 1.97, "Cd": 1.26, "O": -1.11}, "charges_of_unlike_sites_e": {"Tl1": 1.02, "Tl2": 1.53, "O1": -1.11, "O2": -1.07, "O3": -1.09, "O4": -1.13}, "mean_basin_volumes_Å3": {"Tl": 18.9, "Pb": 14.9, "Cd": 19.8, "O": 14.3}}, "ground_state": {"method": "r²SCAN", "program": "our DFT code", "energy_above_hull_meV_per_atom": 62, "magnetic_order": "none"}, "notes_on_the_results": {"notes": ["The remaining notes are on the crystal's structure and ground state.", "The ground state's bands, in r²SCAN, touch or overlap only slightly, and that functional can close a real gap."]}, "run_times": {"this_property": ["Our DFT code, r²SCAN single point with Bader charges (14 atoms, 432 k-points): 58 s on 4 vCPUs (Intel Xeon)."]}}